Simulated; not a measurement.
{"material": "amorphous Mg₀.₈Ba₀.₂O₁ on monolayer WS₂", "family": "amorphous insulators on monolayer channels", "design": {"channel": "WS2", "host": "Mg", "guest": "Ba", "share": 0.2, "nitrogen": 0}, "what": "one cell of amorphous Mg₀.₈Ba₀.₂O₁", "formula": "Ba12Mg48O60", "method": "Quenched from the melt with the learned potential PET-MAD, which also gave the vibrations, and relaxed with its cell in r²SCAN (our DFT code). The gap with vibrations is from one snapshot, so its difference from the gap at rest is noisy. A gap is at Γ. It passes over one filled level for every 20 anions, and up to as many empty ones that are spread over fewer than ten atoms. The optical permittivity is from r²SCAN in VASP.", "check_against_measurements": {"summary": "This method failed its check, against 20 barriers for holes by photoemission on MoS₂ and WS₂ of one or more layers. A change of insulator was 1.31 eV off (root mean square), where 0.5 was allowed and predicting no change gives 1.28. The values were 1.0 eV off, and the worst, one each of TiO₂ and ZnO, 2.5 eV. Three changes of channel on silica were 0.95 eV off, against 0.57. Six conduction edges by internal photoemission were from 0.4 eV too low to 1.4 eV too high. These figures are from before hydrogen was tethered to the anions in the melt. The channel's gap, which the barrier for electrons subtracts, is unchecked, as are the density, the permittivity and the bonds.", "properties": {}}, "caveats": ["By our own rule, a cell is partly crystallised if its cations' strongest Bragg peak is over half a perfect crystal's. Glassy ones have 0.15 to 0.4 of it, and some lie between.", "The hybrid's gaps of these glasses can miss those of real films by about 2 eV either way. Silica's is 9.9 eV against a measured 8.9 (Afanas'ev and Stesmans, 2000)."], "quench_ps": 13.8, "partly_crystallised": false, "density_g_cm3": 3.636, "optical_permittivity_zz": 3.041, "gap_ev": {"r2scan": 3.364, "hse06": 4.288, "dielectric_dependent_pbe0": 5.724, "dielectric_dependent_pbe0_with_vibrations": 5.462}, "cations": {"Ba": {"anions_around": 5.667, "median_bond_angstrom": 2.742}, "Mg": {"anions_around": 4.292, "median_bond_angstrom": 2.005}}, "largest_force_left_ev_angstrom": 0.034, "structure_from_learned_potential": {"lattice_angstrom": [[12.005, 0.0, 0.0], [0.0, 12.005, 0.0], [0.0, 0.0, 12.005]], "sites_fractional": [["Ba", 0.869, 0.9341, 0.1034], ["O", 0.3877, 0.6212, 0.1995], ["Ba", 0.4457, 0.5062, 0.9468], ["O", 0.6933, 0.2606, 0.6678], ["O", 0.4427, 0.2608, 0.5245], ["O", 0.6309, 0.7448, 0.5431], ["O", 0.1839, 0.1229, 0.7904], ["Mg", 0.6601, 0.3593, 0.8012], ["Mg", 0.305, 0.0602, 0.9028], ["Ba", 0.0066, 0.6468, 0.1583], ["O", 0.7644, 0.64, 0.0901], ["Mg", 0.0324, 0.5685, 0.6634], ["O", 0.6452, 0.8503, 0.1305], ["O", 0.1766, 0.591, 0.0455], ["Mg", 0.861, 0.1708, 0.2305], ["O", 0.1474, 0.3816, 0.9094], ["O", 0.6005, 0.6594, 0.2898], ["O", 0.256, 0.9465, 0.3727], ["O", 0.9347, 0.1784, 0.6013], ["O", 0.427, 0.548, 0.4209], ["O", 0.6377, 0.7703, 0.8348], ["Mg", 0.0488, 0.8347, 0.5762], ["O", 0.1225, 0.4518, 0.2231], ["O", 0.9925, 0.0293, 0.9528], ["O", 0.7169, 0.094, 0.2189], ["Ba", 0.0047, 0.8175, 0.8283], ["Mg", 0.6611, 0.1043, 0.7104], ["O", 0.5685, 0.9717, 0.3914], ["Ba", 0.3546, 0.5172, 0.6339], ["Mg", 0.8823, 0.0234, 0.6203], ["Mg", 0.1439, 0.8454, 0.308], ["Mg", 0.6764, 0.7519, 0.9983], ["Mg", 0.992, 0.4072, 0.8388], ["Mg", 0.6835, 0.1554, 0.0654], ["Mg", 0.1689, 0.5471, 0.8938], ["O", 0.5182, 0.4208, 0.7552], ["Mg", 0.529, 0.6861, 0.4381], ["Mg", 0.5796, 0.7858, 0.6853], ["Mg", 0.1118, 0.3695, 0.5761], ["O", 0.0299, 0.9729, 0.671], ["Mg", 0.077, 0.4002, 0.0728], ["Mg", 0.5314, 0.2913, 0.6529], ["Mg", 0.6533, 0.9113, 0.5174], ["O", 0.945, 0.5596, 0.3499], ["Mg", 0.5055, 0.7489, 0.1693], ["O", 0.4009, 0.7843, 0.4316], ["O", 0.6537, 0.2786, 0.9453], ["O", 0.0969, 0.8787, 0.1472], ["Mg", 0.3279, 0.6636, 0.3508], ["O", 0.9875, 0.4081, 0.6705], ["Ba", 0.8254, 0.6923, 0.4821], ["O", 0.4351, 0.9084, 0.1774], ["O", 0.8028, 0.8416, 0.2945], ["Mg", 0.3416, 0.1772, 0.6254], ["Ba", 0.1574, 0.1181, 0.2745], ["Mg", 0.7249, 0.9113, 0.836], ["Mg", 0.0802, 0.6326, 0.4182], ["Mg", 0.1298, 0.9748, 0.0158], ["Mg", 0.2585, 0.518, 0.163], ["Mg", 0.3027, 0.8838, 0.5254], ["O", 0.8031, 0.0341, 0.7591], ["O", 0.0269, 0.5796, 0.8281], ["Mg", 0.8216, 0.3196, 0.953], ["Mg", 0.2577, 0.257, 0.0436], ["Ba", 0.8237, 0.6013, 0.8771], ["O", 0.9537, 0.0763, 0.3313], ["O", 0.2553, 0.0679, 0.0604], ["Mg", 0.2313, 0.2796, 0.811], ["O", 0.8501, 0.1909, 0.0596], ["O", 0.212, 0.895, 0.874], ["O", 0.882, 0.3034, 0.3217], ["O", 0.8123, 0.9344, 0.5118], ["O", 0.0967, 0.2955, 0.4302], ["O", 0.6983, 0.0244, 0.9617], ["O", 0.9246, 0.4307, 0.0191], ["O", 0.35, 0.2277, 0.9128], ["O", 0.4541, 0.9717, 0.9038], ["O", 0.8269, 0.8194, 0.9344], ["Mg", 0.5573, 0.9698, 0.0396], ["Mg", 0.4663, 0.2837, 0.1575], ["O", 0.6103, 0.9506, 0.6716], ["Mg", 0.7245, 0.7287, 0.2167], ["Mg", 0.9565, 0.2064, 0.4416], ["Mg", 0.0079, 0.1877, 0.9936], ["O", 0.2955, 0.6165, 0.8218], ["O", 0.1799, 0.6859, 0.3008], ["Mg", 0.4185, 0.9207, 0.3411], ["Mg", 0.9071, 0.9286, 0.3832], ["O", 0.9381, 0.2314, 0.8472], ["O", 0.5002, 0.7176, 0.0085], ["O", 0.0238, 0.8132, 0.4176], ["O", 0.4273, 0.8094, 0.7284], ["O", 0.5691, 0.3802, 0.2388], ["Mg", 0.8588, 0.301, 0.6868], ["O", 0.5165, 0.1379, 0.0745], ["Mg", 0.0272, 0.1324, 0.7399], ["Mg", 0.4583, 0.9842, 0.7249], ["Ba", 0.7728, 0.447, 0.2009], ["Mg", 0.5037, 0.5247, 0.2743], ["O", 0.1984, 0.8201, 0.634], ["O", 0.329, 0.0153, 0.6262], ["Mg", 0.8434, 0.0927, 0.9012], ["O", 0.3453, 0.3839, 0.1116], ["Mg", 0.3889, 0.0637, 0.1507], ["O", 0.9604, 0.7113, 0.6366], ["Mg", 0.1915, 0.9761, 0.7118], ["Ba", 0.3078, 0.35, 0.3843], ["Mg", 0.0144, 0.4069, 0.3344], ["Ba", 0.2791, 0.7761, 0.0632], ["O", 0.1417, 0.5352, 0.5383], ["O", 0.8087, 0.4093, 0.8142], ["O", 0.1066, 0.2425, 0.1011], ["O", 0.3833, 0.1837, 0.2626], ["O", 0.5006, 0.1516, 0.7411], ["Ba", 0.5863, 0.1904, 0.3818], ["Mg", 0.2777, 0.7671, 0.7632], ["O", 0.249, 0.3171, 0.6531], ["Mg", 0.5068, 0.1847, 0.9079], ["Mg", 0.4834, 0.809, 0.8787], ["Mg", 0.6703, 0.9468, 0.2683]]}, "structure_after_r2scan": {"lattice_angstrom": [[12.331, 0.134, -0.228], [0.134, 11.614, 0.082], [-0.228, 0.082, 12.044]], "sites_fractional": [["Ba", 0.8709, 0.9343, 0.1053], ["O", 0.3841, 0.6191, 0.2008], ["Ba", 0.4452, 0.4937, 0.9503], ["O", 0.6899, 0.2647, 0.6685], ["O", 0.4478, 0.2551, 0.5215], ["O", 0.6367, 0.7354, 0.5468], ["O", 0.1718, 0.1276, 0.7907], ["Mg", 0.6573, 0.3742, 0.7955], ["Mg", 0.3044, 0.0527, 0.8981], ["Ba", 0.0075, 0.651, 0.1679], ["O", 0.7694, 0.6365, 0.0964], ["Mg", 0.0349, 0.5696, 0.6675], ["O", 0.6404, 0.8532, 0.1268], ["O", 0.1662, 0.5889, 0.0516], ["Mg", 0.8589, 0.1715, 0.2309], ["O", 0.1532, 0.3771, 0.9105], ["O", 0.5997, 0.6567, 0.2904], ["O", 0.2559, 0.9496, 0.3795], ["O", 0.9228, 0.1829, 0.5972], ["O", 0.4309, 0.5424, 0.4213], ["O", 0.6374, 0.7616, 0.8389], ["Mg", 0.0513, 0.8351, 0.5765], ["O", 0.1267, 0.4441, 0.2281], ["O", 0.9882, 0.0303, 0.955], ["O", 0.717, 0.0995, 0.2165], ["Ba", 0.0025, 0.8291, 0.8284], ["Mg", 0.6598, 0.1041, 0.7135], ["O", 0.5712, 0.9673, 0.3881], ["Ba", 0.3509, 0.5369, 0.6362], ["Mg", 0.877, 0.0239, 0.6176], ["Mg", 0.1444, 0.8501, 0.3127], ["Mg", 0.6747, 0.7448, 0.0019], ["Mg", 0.9983, 0.4066, 0.8423], ["Mg", 0.6809, 0.1637, 0.0609], ["Mg", 0.1715, 0.5486, 0.8995], ["O", 0.5141, 0.4297, 0.7478], ["Mg", 0.5331, 0.6824, 0.4401], ["Mg", 0.5794, 0.7739, 0.6859], ["Mg", 0.1164, 0.3699, 0.5776], ["O", 0.0277, 0.9771, 0.6668], ["Mg", 0.083, 0.4023, 0.074], ["Mg", 0.5323, 0.2977, 0.6488], ["Mg", 0.6543, 0.9071, 0.5198], ["O", 0.9542, 0.5634, 0.3531], ["Mg", 0.5041, 0.7473, 0.1682], ["O", 0.405, 0.7836, 0.4418], ["O", 0.6504, 0.2977, 0.9451], ["O", 0.0989, 0.8844, 0.149], ["Mg", 0.3324, 0.6669, 0.3508], ["O", 0.9969, 0.4009, 0.6768], ["Ba", 0.8285, 0.6883, 0.4813], ["O", 0.4243, 0.8965, 0.1859], ["O", 0.8032, 0.8397, 0.2921], ["Mg", 0.355, 0.1792, 0.6295], ["Ba", 0.1597, 0.1265, 0.2765], ["Mg", 0.7205, 0.9066, 0.8315], ["Mg", 0.0847, 0.6369, 0.4236], ["Mg", 0.1286, 0.989, 0.0203], ["Mg", 0.2575, 0.5138, 0.1661], ["Mg", 0.3045, 0.8827, 0.5312], ["O", 0.8033, 0.0264, 0.7549], ["O", 0.0326, 0.5831, 0.8294], ["Mg", 0.8184, 0.3257, 0.9436], ["Mg", 0.2516, 0.2537, 0.0278], ["Ba", 0.8373, 0.6084, 0.8843], ["O", 0.9569, 0.0749, 0.3288], ["O", 0.2626, 0.0676, 0.0539], ["Mg", 0.2305, 0.2815, 0.8019], ["O", 0.8443, 0.1935, 0.0576], ["O", 0.2124, 0.8972, 0.8707], ["O", 0.8844, 0.3081, 0.3187], ["O", 0.808, 0.9355, 0.5065], ["O", 0.0963, 0.2916, 0.4349], ["O", 0.6901, 0.036, 0.9458], ["O", 0.9343, 0.4229, 0.0073], ["O", 0.3501, 0.2263, 0.9024], ["O", 0.4524, 0.9597, 0.9], ["O", 0.8257, 0.8244, 0.9373], ["Mg", 0.5625, 0.9739, 0.0249], ["Mg", 0.4602, 0.2778, 0.1596], ["O", 0.6095, 0.9449, 0.6743], ["Mg", 0.7211, 0.7257, 0.2191], ["Mg", 0.9581, 0.206, 0.4418], ["Mg", 0.9947, 0.1956, 0.9955], ["O", 0.297, 0.6198, 0.8372], ["O", 0.1835, 0.6853, 0.3088], ["Mg", 0.4171, 0.9247, 0.347], ["Mg", 0.9048, 0.9282, 0.3834], ["O", 0.9268, 0.2325, 0.8438], ["O", 0.508, 0.7006, 0.0123], ["O", 0.0264, 0.8145, 0.4179], ["O", 0.4287, 0.7945, 0.7254], ["O", 0.5666, 0.3756, 0.2342], ["Mg", 0.8545, 0.3073, 0.6867], ["O", 0.5162, 0.1367, 0.0688], ["Mg", 0.0199, 0.1399, 0.7373], ["Mg", 0.4613, 0.9783, 0.7283], ["Ba", 0.7633, 0.4387, 0.1931], ["Mg", 0.5018, 0.5217, 0.2757], ["O", 0.1993, 0.8199, 0.6338], ["O", 0.328, 0.0157, 0.6367], ["Mg", 0.8407, 0.0895, 0.8965], ["O", 0.338, 0.3767, 0.108], ["Mg", 0.3924, 0.058, 0.1478], ["O", 0.9601, 0.7161, 0.6371], ["Mg", 0.1871, 0.9826, 0.708], ["Ba", 0.3094, 0.3473, 0.3924], ["Mg", 0.0169, 0.4069, 0.3341], ["Ba", 0.2761, 0.7777, 0.0651], ["O", 0.1423, 0.5393, 0.5483], ["O", 0.803, 0.4217, 0.8043], ["O", 0.1075, 0.2348, 0.0944], ["O", 0.3923, 0.1728, 0.2669], ["O", 0.5028, 0.1527, 0.739], ["Ba", 0.5891, 0.1912, 0.3837], ["Mg", 0.2784, 0.7731, 0.7692], ["O", 0.2592, 0.3203, 0.6476], ["Mg", 0.5044, 0.19, 0.9019], ["Mg", 0.484, 0.7902, 0.8789], ["Mg", 0.6703, 0.9489, 0.2667]]}, "run_times": ["r²SCAN and HSE06 on the channel in our DFT code, 2 runs (3 to 12 atoms): 22 to 28 s each on 16 vCPUs (AMD EPYC, Intel Xeon).", "melt, quench and vibrations of the glass with PET-MAD, 6 runs (120 atoms): 1,067 to 2,972 s each on 4 vCPUs (AMD EPYC, Intel Xeon).", "r²SCAN relaxation of the glass in our DFT code, 6 runs (120 atoms): 136 to 436 s each on 16 vCPUs (AMD EPYC, Intel Xeon).", "levels of the glass in our DFT code, once with HSE06 and twice with dielectric-dependent PBE0, 6 runs (120 atoms): 425 to 1,077 s each on 16 vCPUs (AMD EPYC, Intel Xeon).", "melt and quench of the film with PET-MAD, 16 runs (142 atoms): 2,231 to 6,253 s each on 4 vCPUs (AMD EPYC).", "relaxation of the sheet on the film with PET-MAD and D3, 16 runs (178 atoms): 315 to 728 s each on 4 vCPUs (AMD EPYC).", "r²SCAN+rVV10 relaxation of the stack in our DFT code, 16 runs (178 atoms): 97 to 326 s each on 16 vCPUs (AMD EPYC, Intel Xeon)."]}